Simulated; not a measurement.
{"formula": "HgC2NH2I2", "space_group": "P-1", "property": "orbital make-up of the electronic states", "method": {"name": "r²SCAN+rVV10, with Löwdin's projections of the states", "program": "our DFT code", "known_error": "In our tests on 61 crystals, our DFT code and VASP agreed within 0.05 eV on a centre and 1 point on a share nine times in ten, but another choice of orbitals often changes a share by 10 to 60% of itself, and typically moves a centre by 0.1 eV, or by 0.3 for an early metal's d and 0.7 for a metal's p."}, "notes": ["Our DFT code projects the states on free atoms' orbitals, made orthogonal by Löwdin's method, and our own script averages over energy, so counts and shares are approximate.", "A shell's centre is the mean energy of the middle 80% of its filled states, over all its element's atoms, and its marks are the means around their 10% and 90% points. Its count includes its share of the bonds, so a formally empty shell has one too.", "Energies are from the valence-band top, and states are counted down to −12 eV, or −17 for Hg 5d. A shell may have gaps between its marks, so its centre is a mean and needn't be a level. Weight in a distant band can pull a mark far out, and the centre too.", "The shares of the highest filled and the lowest empty state are means over any states that are degenerate with them. Those within 0.3 eV can differ, since a flatter band nearby can outweigh that state.", "The rest of the states lies in shells that aren't named, such as most elements' outer s, or in no orbital, as between the atoms. Most metals' empty p shells aren't projected on, so their neighbours' counts and shares take in part of that weight.", "These states are calculated without spin–orbit coupling, which would split Hg 5d and I 5p.", "The remaining notes are on the crystal's structure and ground state.", "In a crystal of molecules, the gap in r²SCAN+rVV10 was typically 35 to 45% narrower than by G₀W₀ in our tests.", "With spin–orbit coupling a gap in r²SCAN+rVV10 is usually too narrow, so it needn't be nearer the real one than the gap without."], "caution": "Some of these results are doubtful; see the notes after them.", "values": {"filled_shells": {"Hg 5d": {"electrons_per_atom": 9.9, "centre_eV": -5.89, "lower_mark_eV": -6.3, "upper_mark_eV": -5.0}, "C 2p": {"electrons_per_atom": 2.7, "centre_eV": -5.79, "lower_mark_eV": -10.5, "upper_mark_eV": -1.6}, "N 2p": {"electrons_per_atom": 3.6, "centre_eV": -4.72, "lower_mark_eV": -10.2, "upper_mark_eV": -1.2}, "H 1s": {"electrons_per_atom": 0.7, "centre_eV": -6.41, "lower_mark_eV": -10.5, "upper_mark_eV": -3.7}, "I 5p": {"electrons_per_atom": 5.5, "centre_eV": -1.1, "lower_mark_eV": -3.2, "upper_mark_eV": -0.2}}, "shares_within_0.3_eV_of_the_valence_band_top_percent": {"I 5p": 89, "Hg 5d": 3, "N 2p": 3, "C 2p": 2, "the rest": 3}, "shares_within_0.3_eV_of_the_conduction_band_bottom_percent": {"N 2p": 32, "C 2p": 24, "I 5p": 17, "Hg 5d": 1, "the rest": 26}, "shares_of_the_highest_filled_state_percent": {"I 5p": 85, "Hg 5d": 5, "N 2p": 5, "C 2p": 2, "H 1s": 1, "the rest": 3}, "shares_of_the_lowest_empty_state_percent": {"N 2p": 35, "C 2p": 25, "I 5p": 14, "Hg 5d": 1, "the rest": 26}}, "structure": {"cell": {"a": 6.975, "b": 6.984, "c": 8.396, "alpha": 95.87, "beta": 110.03, "gamma": 112.63}, "sites": [["Hg", "2i", 0.1018, 0.2795, 0.3937], ["C", "2i", 0.3254, 0.8356, 0.006], ["C", "2i", 0.4619, 0.0635, 0.8521], ["N", "2i", 0.289, 0.9, 0.8595], ["H", "2i", 0.1832, 0.702, 0.0107], ["H", "2i", 0.4316, 0.1145, 0.7319], ["I", "2i", 0.0528, 0.7614, 0.3551], ["I", "2i", 0.3479, 0.3647, 0.2072]], "relaxed_in": "r²SCAN+rVV10", "starting_structure": "a measured one from the Crystallography Open Database"}, "ground_state": {"method": "r²SCAN+rVV10", "program": "our DFT code", "energy_above_hull_meV_per_atom": 188, "magnetic_order": "none"}, "notes_on_the_results": {"notes": ["What a shell has below the lowest energy that is counted, as in the 2s bands of N, O and F, is left out, so its count can be short. That limit may run through a band here, so the marks and centres of C 2p, N 2p and H 1s may depend on it."]}, "run_times": {"this_property": ["Our DFT code, r²SCAN+rVV10 single point with density of states (16 atoms, 80 k-points, 720-point k-mesh for the density of states): 67 s on 16 vCPUs (AMD EPYC)."]}}